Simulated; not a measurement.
{"formula": "InSnVF6", "space_group": "P1", "property": "phonon spectrum", "method": {"name": "harmonic phonons by finite displacements in r²SCAN+U+rVV10", "program": "The DFT code for the forces and phonopy 4.13 for the dynamical matrices, with our own scripts for the force constants, their interpolation and the sums", "known_error": "In our tests of r²SCAN on magnetic insulators, mostly with a U, the highest optical frequency at Γ, without any longitudinal shift, was typically 1% from the measured one and at worst 35% (17 crystals), and the entropy, which lacks the spins' part, up to 22% too low (4). Those tests had phonopy's usual interpolation, and not this one, which hasn't been tested against measurement. It's least sure for the softest sound waves, which it can make too stiff or too soft, and so for the displacements, above all in layers, chains or molecules."}, "notes": ["The force constants are from frozen waves at 8 distinct wavevectors, on a superlattice that is at least 9 Å across. One further wave was calculated apart, and the interpolation doesn't use it.", "The LO–TO splitting is from Born charges and ε∞ found by perturbation theory with PBEsol+U, on the crystal as relaxed in PBEsol+U, with a U of 2.4 eV on V, so the longitudinal modes and the highest frequency are less sure than the rest.", "The optical frequencies at Γ are without the shift of the longitudinal modes.", "The sums over the modes are given whether or not the crystal survives to each temperature, and leave out anharmonicity, thermal expansion and the spins' part.", "An instability between the calculated wavevectors could be missed, as could a weak one to a uniform strain.", "The Debye temperature is that of a Debye spectrum with the same mean frequency, and can lie far from the usual one, which rests on the sound waves.", "Wavevectors q are in the reciprocal axes of the conventional cell.", "The values leave out spin–orbit coupling.", "The remaining notes are on the crystal's structure and ground state.", "In our tests on five chlorides and bromides, the gap in r²SCAN with a U was up to 1.5 eV too narrow. We have tested no fluoride, whose gap may be several eV too narrow.", "r²SCAN+U+rVV10 can choose the wrong magnetic order, or give one to a crystal that really has none."], "caution": "Some of these results are doubtful; see the notes after them.", "structure": {"cell": {"a": 4.821, "b": 5.713, "c": 5.623, "alpha": 114.36, "beta": 88.95, "gamma": 91.22}, "sites": [["In", "1a", 0, 0, 0], ["Sn", "1a", 0.4684, 0.331, 0.6518], ["V", "1a", 0.5683, 0.6702, 0.3449], ["F", "1a", 0.2888, 0.8154, 0.2246], ["F", "1a", 0.3854, 0.7736, 0.6814], ["F", "1a", 0.3785, 0.3293, 0.2545], ["F", "1a", 0.7585, 0.0163, 0.4694], ["F", "1a", 0.7595, 0.5447, 0.016], ["F", "1a", 0.808, 0.5083, 0.514]], "relaxed_in": "r²SCAN+U+rVV10 (U = 1 eV on V)", "starting_structure": "a calculated one from the Alexandria database"}, "values": {"has_imaginary_modes": false, "highest_frequency_cm-1": 597, "optical_frequencies_at_gamma_cm-1": [61, 69, 71, 78, 97, 106, 123, 129, 159, 173, 198, 216, 235, 241, 260, 289, 302, 343, 376, 395, 443, 491, 495, 537], "highest_longitudinal_frequency_at_gamma_cm-1": 597, "frequencies_at_zone_boundary_cm-1": {"q = (1/2, 0, 1/2)": [36, 45, 51, 62, 71, 73, 82, 105, 116, 126, 143, 163, 175, 198, 212, 235, 256, 287, 293, 301, 346, 379, 413, 447, 490, 508, 545], "q = (0, 0, 1/2)": [37, 50, 54, 61, 65, 66, 87, 114, 124, 128, 135, 175, 187, 203, 215, 234, 260, 280, 284, 299, 345, 381, 415, 447, 481, 527, 570], "q = (1/2, 0, 0)": [37, 44, 52, 58, 65, 68, 85, 97, 121, 123, 142, 169, 186, 192, 220, 235, 245, 257, 284, 299, 346, 379, 403, 450, 490, 506, 563], "q = (1/2, 1/2, 0)": [37, 48, 52, 64, 69, 75, 83, 105, 117, 129, 136, 156, 177, 205, 227, 234, 242, 262, 290, 318, 348, 397, 398, 447, 490, 500, 549], "q = (0, 1/2, 0)": [38, 49, 55, 60, 62, 67, 88, 106, 119, 134, 147, 169, 190, 192, 226, 235, 245, 264, 283, 323, 340, 392, 405, 451, 493, 515, 559], "q = (0, 1/2, 1/2)": [41, 43, 60, 67, 71, 82, 87, 106, 117, 123, 138, 160, 190, 204, 222, 240, 257, 271, 278, 317, 363, 393, 403, 442, 481, 520, 568], "q = (1/2, 1/2, 1/2)": [48, 53, 61, 66, 79, 88, 89, 106, 114, 130, 148, 167, 185, 195, 224, 236, 265, 272, 279, 312, 360, 388, 415, 446, 483, 506, 543]}, "dispersion_cm-1": {"(ζ, 0, 0)": {"ζ = 0": [0, 0, 0, 65, 71, 77, 81, 98, 117, 128, 141, 159, 177, 199, 216, 240, 242, 262, 290, 305, 346, 378, 400, 453, 495, 508, 566], "ζ = 1/4*": [22, 25, 40, 60, 70, 74, 85, 97, 118, 127, 142, 164, 180, 195, 218, 238, 244, 260, 287, 302, 346, 378, 401, 451, 493, 506, 564], "ζ = 1/2": [37, 44, 52, 58, 65, 68, 85, 97, 121, 123, 142, 169, 186, 192, 220, 235, 245, 257, 284, 299, 346, 379, 403, 450, 490, 506, 563]}, "(0, ζ, 0)": {"ζ = 0": [0, 0, 0, 65, 71, 73, 89, 102, 110, 126, 148, 171, 180, 199, 226, 236, 241, 264, 289, 325, 344, 376, 395, 466, 495, 518, 563], "ζ = 1/4*": [18, 28, 52, 63, 67, 70, 89, 100, 116, 126, 147, 171, 185, 197, 230, 233, 241, 264, 285, 325, 341, 389, 395, 459, 494, 516, 561], "ζ = 1/2": [38, 49, 55, 60, 62, 67, 88, 106, 119, 134, 147, 169, 190, 192, 226, 235, 245, 264, 283, 323, 340, 392, 405, 451, 493, 515, 559]}, "(0, 0, ζ)": {"ζ = 0": [0, 0, 0, 64, 71, 78, 89, 97, 114, 124, 138, 173, 185, 203, 233, 236, 253, 260, 293, 302, 349, 377, 397, 447, 493, 530, 576], "ζ = 1/4*": [17, 30, 50, 59, 67, 77, 88, 103, 114, 126, 136, 179, 184, 203, 220, 235, 258, 270, 289, 300, 347, 379, 406, 447, 489, 528, 572], "ζ = 1/2": [37, 50, 54, 61, 65, 66, 87, 114, 124, 128, 135, 175, 187, 203, 215, 234, 260, 280, 284, 299, 345, 381, 415, 447, 481, 527, 570]}}, "density_of_states": {"bin_width_cm-1": 40, "percent_of_modes": [4, 18, 11, 8, 9, 10, 8, 7, 4, 4, 3, 4, 7, 3, 1]}, "mean_frequency_cm-1": 229, "mean_frequency_by_element_cm-1": {"In": 69, "Sn": 109, "V": 312, "F": 262}, "debye_temperature_of_the_mean_frequency_K": 440, "widest_gap_cm-1": 27, "branch_groups": [{"branches": 20, "range_cm-1": [0, 332], "kinetic_energy_percent": {"F": 63, "In": 15, "Sn": 15}}, {"branches": 1, "range_cm-1": [339, 363], "kinetic_energy_percent": {"F": 88}}, {"branches": 2, "range_cm-1": [376, 415], "kinetic_energy_percent": {"F": 95}}, {"branches": 4, "range_cm-1": [442, 597], "kinetic_energy_percent": {"F": 68, "V": 32}}], "zero_point_energy_meV_per_atom": 42.6, "vibrational_free_energy_meV_per_atom": {"50 K": 42, "100 K": 38, "200 K": 20, "298 K": -8, "600 K": -133, "1000 K": -356}, "vibrational_entropy_J_per_K_mol_atoms": {"50 K": 4.6, "100 K": 11.5, "200 K": 22.7, "298 K": 31.0, "600 K": 47.2, "1000 K": 59.7}, "isochoric_heat_capacity_J_per_K_mol_atoms": {"50 K": 7.1, "100 K": 13.0, "200 K": 19.3, "298 K": 21.9, "600 K": 24.1, "1000 K": 24.6}, "isochoric_specific_heat_at_298_K_J_per_g_K": 0.494, "mean_on_site_force_constant_N_per_m": {"In": 40, "Sn": 131, "V": 388, "F": 99}, "rms_displacement_along_one_axis_at_298_K_Å": {"In": 0.154, "Sn": 0.137, "V": 0.123, "F": 0.16}, "rms_displacement_along_one_axis_at_0_K_Å": {"In": 0.051, "Sn": 0.045, "V": 0.046, "F": 0.072}, "rms_displacement_by_axis_at_298_K_Å": {"In": {"a": 0.146, "b": 0.156, "c": 0.151}, "Sn": {"a": 0.144, "b": 0.129, "c": 0.131}, "V": {"a": 0.135, "b": 0.112, "c": 0.117}, "F": {"a": 0.158, "b": 0.157, "c": 0.159}}}, "ground_state": {"method": "r²SCAN+U+rVV10", "program": "dft", "energy_above_hull_meV_per_atom": 80, "magnetic_order": "ferromagnetic", "kind_of_order_is_decided_in_this_method": false}, "notes_on_the_results": {"notes": ["For the interpolation, each force constant, apart from the dipoles' part, which is summed by Ewald's method, is shared among its pair's periodic images, with weights that fall as the seventh power of their distance, and the shares are then adjusted to meet Born and Huang's conditions of rotational invariance and zero stress. That leaves the modes at the superlattice's own wavevectors as they were calculated.", "Calculated apart, the lowest mode is 14 cm⁻¹ at q = (0, 0, 1/6), where the interpolation gives 10.", "The zone's boundary is listed only where a wave doubles the cell. The softest mode there has 53% of its kinetic energy on In, 29% on Sn and 15% on F. In moves furthest.", "The displacements are rough, since they rest on long waves that slide layers, chains or molecules past one another.", "The forces are those of its calculated ferromagnetic order at 0 K.", "The dispersion's lines are in the reciprocal axes of the conventional cell, and run from Γ up to the wave that doubles the primitive cell. A point with * is interpolated, which is least sure for the lowest branches, and can make a real mode imaginary, or an imaginary one real. At ζ = 0 the longitudinal modes have their shift for that direction. On a superlattice under 10 Å across, a low mode with * can be off by half or more, as one was in our test of HfVGe.", "The remaining notes are on the crystal's structure and ground state.", "The crystal's relaxation moved far from the starting structure.", "The magnetic order is undecided, since the lowest states are too close to rank with confidence.", "The gap depends on the order: in r²SCAN+U+rVV10 and on the same k-points, another state, with opposed spins and no net moment, has a gap that is 0.08 eV wider."]}, "run_times": {"this_property": ["r²SCAN+U+rVV10 single point, 272 runs (spin-polarised): from 14 s (9 atoms, 192 k-points) to 3.3 min (54 atoms, 36 k-points) on 16 vCPUs, summing to 4.1 h.", "PBEsol+U single point, 4 runs (9 atoms, spin-polarised): from 11 s (36 k-points, light settings) to 16 s (64 k-points) on 4 vCPUs (AMD EPYC), summing to 53 s.", "PBEsol+U search for the lowest filling of the orbitals, 2 runs (9 atoms, 3×3×3 k-mesh, spin-polarised, light settings): 13 to 39 s each on 4 vCPUs (AMD EPYC).", "PBEsol+U relaxation, 3 runs (9 atoms, spin-polarised): from 11 s (64 k-points, 2 steps) to 24 s (64 k-points, 11 steps) on 16 vCPUs (AMD EPYC), summing to 55 s.", "PBEsol+U single point with band energies, 3 runs (9 atoms, 280 k-points, spin-polarised): from 16 s (bands at 15 k-points) to 25 s (bands at 205 k-points) on 16 vCPUs (AMD EPYC), summing to 60 s.", "PBEsol+U DFPT permittivity and Born charges with their ground state (9 atoms, 120 k-points, further k-points of its own for the field's response, spin-polarised): 90 s on 16 vCPUs (AMD EPYC).", "phonopy, phonon spectrum and thermal properties from given force constants (9 atoms): 4 s on 4 vCPUs (Intel Xeon).", "phonopy, phonon spectrum and thermal properties from given force constants (9 atoms): 26 s on 1 vCPU (Intel Xeon).", "phonopy, phonon density of states from given force constants (9 atoms): 11 s on 1 vCPU (Intel Xeon).", "phonopy, phonon dispersion from given force constants (9 atoms): 1 s on 1 vCPU (Intel Xeon).", "Together these used 66 vCPU-hours."]}}